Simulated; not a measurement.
{"material": "β-Al₀.₅Ga₁.₅O₃/β-Al₀.₂₅In₀.₂₅Ga₁.₅O₃ on β-Ga₂O₃(001)", "family": "junctions of β-Ga₂O₃'s alloys", "design": {"substrate": "beta-Ga2O3", "face": "001", "first": "beta-Al0.5Ga1.5O3", "second": "beta-Al0.25In0.25Ga1.5O3"}, "junction": "β-Al₀.₅Ga₁.₅O₃/β-Al₀.₂₅In₀.₂₅Ga₁.₅O₃ on β-Ga₂O₃(001)", "structure": "β-gallia", "substrate": "β-Ga₂O₃", "face": "(001)", "method": {"program": "dft", "version": "0.2.0 for most permittivities and relaxations of superlattices", "settings": "PAW at 520 eV. Each layer is relaxed in r²SCAN as a strained bulk crystal. Its band edges are those of a dielectric-dependent hybrid, which is PBE0 with its share of exact exchange set once to the inverse of the layer's electronic permittivity in r²SCAN. r²SCAN adds the shifts from a finer k-mesh and from spin–orbit coupling. The potentials at the atoms of an r²SCAN superlattice line up the two layers, whose middles are held while the interfaces relax, and the barriers are the mean of its two interfaces'."}, "check_against_measurements": {"summary": "The barrier for electrons was compared with 10 measured junctions of β-(Al,Ga)₂O₃ on β-Ga₂O₃ (Bhuiyan et al., 2020, 2021 and 2023; Wakabayashi et al., 2018), each a valence offset from photoemission plus measured gaps, with up to 52% Al, which was rounded to eighths. Its mean error was 0.07 eV in a value and 0.12 eV in a change between two junctions, but nine of the ten come from one laboratory and are uncertain by 0.15 to 0.2 eV, and four are on (100), which isn't offered here since its calculated value depends by up to 0.2 eV on where the alloy's cell is cut. The barrier for holes, on which the type of alignment rests, failed its check, and the face's effect, alloys with In or more Al, other substrates and the gaps are unchecked.", "properties": {"barrier for electrons": {"bar": "met", "least_change_taken_as_resolved": "0.2 eV"}}, "failed": {"barrier for holes": "an error in a change of 0.133 eV, against a bar of 0.06 and 0.125 for predicting no change"}}, "warnings": "An alloy is one small ordered cell, the interfaces are undoped, and the atoms don't vibrate. Whether a layer could be grown, or would relax its strain, separate or take another structure, is untested.", "definitions": "The barrier for electrons is the second layer's conduction edge less the first's, and that for holes is the first's valence edge less the second's. Of the four methods, the last is the result, and the only one that the check against measurements speaks of. The substrate only sets the lattice in the plane. Strain is positive under tension, against a lattice that in an alloy is interpolated linearly between calculated ones.", "barriers_from_the_first_layer_into_the_second_eV": {"r²SCAN": {"electrons": -0.303, "holes": 0.069}, "HSE06": {"electrons": -0.306, "holes": 0.062}, "dielectric-dependent hybrid": {"electrons": -0.346, "holes": -0.008}, "that hybrid with spin–orbit coupling": {"electrons": -0.346, "holes": -0.008}}, "calculated_alignment": "between straddling and staggered, as one barrier is under 0.1 eV", "layers": [{"material": "β-Al₀.₅Ga₁.₅O₃", "is_an_ordered_model_of_an_alloy": true, "strains_along_the_cell_vectors_in_the_plane_percent": [0.92, 1.06], "principal_strains_in_the_plane_percent": [0.92, 1.06], "strain_along_the_growth_percent": -0.59, "mean_bonds_A": {"Al–O": 1.951, "Ga–O": 1.999, "Ga–O in tetrahedra": 1.849}, "electronic_permittivity_r2scan": 3.57, "share_of_exact_exchange": 0.28, "orbitals_of_the_edges_r2scan": {"valence": {"O 2p": 0.985, "Ga 3d": 0.01}, "conduction": {"O 2s": 0.305, "O 2p": 0.045, "Al 3s": 0.077, "Ga 4s": 0.563, "Ga 4p": 0.009}}, "gap_eV": {"r²SCAN": 3.231, "HSE06": 4.358, "dielectric-dependent hybrid": 5.39, "that hybrid with spin–orbit coupling": 5.391}, "structure_before_relaxing_A": {"symbols": ["O", "O", "O", "O", "O", "O", "O", "O", "O", "O", "O", "O", "Al", "Ga", "Al", "Ga", "Ga", "Ga", "Ga", "Ga"], "cell": [[12.254, 0.0, 0.0], [0.0, 3.039, 0.0], [-1.37286, 0.0, 5.559952]], "positions": [[1.870895, 0.0, 0.611595], [7.997895, 1.5195, 0.611595], [5.725159, 0.0, 1.428908], [11.852159, 1.5195, 1.428908], [9.534118, 0.0, 2.429699], [3.407118, 1.5195, 2.429699], [1.347022, 0.0, 3.130253], [7.474022, 1.5195, 3.130253], [5.155981, 0.0, 4.131044], [-0.971019, 1.5195, 4.131044], [9.010245, 0.0, 4.948357], [2.883245, 1.5195, 4.948357], [7.656562, 0.0, 1.745825], [1.529562, 1.5195, 1.745825], [3.224578, 0.0, 3.814127], [9.351578, 1.5195, 3.814127], [10.869704, 0.0, 1.13979], [4.742704, 1.5195, 1.13979], [0.011436, 0.0, 4.420162], [6.138436, 1.5195, 4.420162]]}, "structure_after_relaxing_A": {"symbols": ["O", "O", "O", "O", "O", "O", "O", "O", "O", "O", "O", "O", "Al", "Ga", "Al", "Ga", "Ga", "Ga", "Ga", "Ga"], "cell": [[12.254, 0.0, 0.0], [0.0, 3.039, 0.0], [-1.407166, 0.0, 5.559768]], "positions": [[1.867598, 0.0, 0.611513], [7.915842, 1.5195, 0.636175], [5.770689, 0.0, 1.440242], [11.859585, 1.5195, 1.445513], [9.446113, -0.0, 2.381361], [3.41795, 1.5195, 2.460715], [1.400721, 0.0, 3.178407], [7.428883, 1.5195, 3.099052], [5.076145, -0.0, 4.119525], [-1.012752, 1.5195, 4.114254], [8.979236, -0.0, 4.948254], [2.930992, 1.5195, 4.923593], [7.609918, -0.0, 1.73803], [1.535847, 1.5195, 1.765128], [3.236915, 0.0, 3.821738], [9.310986, 1.5195, 3.79464], [10.857076, 0.0, 1.156322], [4.765318, 1.5195, 1.150138], [-0.010243, 0.0, 4.403445], [6.081516, 1.5195, 4.40963]]}}, {"material": "β-Al₀.₂₅In₀.₂₅Ga₁.₅O₃", "is_an_ordered_model_of_an_alloy": true, "strains_along_the_cell_vectors_in_the_plane_percent": [-1.02, -1.01], "principal_strains_in_the_plane_percent": [-1.02, -1.01], "strain_along_the_growth_percent": 0.82, "mean_bonds_A": {"In–O": 2.133, "Al–O": 1.945, "Ga–O": 2.001, "Ga–O in tetrahedra": 1.843}, "electronic_permittivity_r2scan": 3.7, "share_of_exact_exchange": 0.27, "orbitals_of_the_edges_r2scan": {"valence": {"O 2p": 0.981, "Ga 4p": 0.007, "Ga 3d": 0.005}, "conduction": {"O 2s": 0.305, "O 2p": 0.037, "In 5s": 0.124, "Al 3s": 0.037, "Ga 4s": 0.48, "Ga 4p": 0.015}}, "gap_eV": {"r²SCAN": 2.997, "HSE06": 4.113, "dielectric-dependent hybrid": 5.035, "that hybrid with spin–orbit coupling": 5.036}, "structure_before_relaxing_A": {"symbols": ["O", "O", "O", "O", "O", "O", "O", "O", "O", "O", "O", "O", "In", "Al", "Ga", "Ga", "Ga", "Ga", "Ga", "Ga"], "cell": [[12.254, 0.0, 0.0], [0.0, 3.039, 0.0], [-1.356653, 0.0, 5.714983]], "positions": [[1.872678, 0.0, 0.628648], [7.999678, 1.5195, 0.628648], [5.729324, 0.0, 1.468751], [11.856324, 1.5195, 1.468751], [9.541201, 0.0, 2.497448], [3.414201, 1.5195, 2.497448], [1.356146, 0.0, 3.217535], [7.483146, 1.5195, 3.217535], [5.168023, 0.0, 4.246232], [-0.958977, 1.5195, 4.246232], [9.024669, 0.0, 5.086335], [2.897669, 1.5195, 5.086335], [7.661651, 0.0, 1.794505], [1.534651, 1.5195, 1.794505], [3.235696, 0.0, 3.920478], [9.362696, 1.5195, 3.920478], [10.873026, 0.0, 1.171571], [4.746026, 1.5195, 1.171571], [0.024321, 0.0, 4.543411], [6.151321, 1.5195, 4.543411]]}, "structure_after_relaxing_A": {"symbols": ["O", "O", "O", "O", "O", "O", "O", "O", "O", "O", "O", "O", "In", "Al", "Ga", "Ga", "Ga", "Ga", "Ga", "Ga"], "cell": [[12.254, 0.0, 0.0], [0.0, 3.039, 0.0], [-1.344973, 0.0, 5.726846]], "positions": [[1.863826, -0.0, 0.700384], [8.060545, 1.5195, 0.471579], [5.551472, -0.0, 1.361045], [11.958972, 1.5195, 1.504156], [9.684866, 0.0, 2.599188], [3.313929, 1.5195, 2.453299], [1.331437, -0.0, 3.173533], [7.534432, 1.5195, 3.350351], [5.105568, -0.0, 4.176462], [-0.862609, 1.5195, 4.330888], [9.162024, 0.0, 5.180078], [2.814063, 1.5195, 5.012792], [7.634461, -0.0, 1.816306], [1.510571, 1.5195, 1.824376], [3.195751, -0.0, 3.849309], [9.488, 1.5195, 4.024526], [10.966371, 0.0, 1.237881], [4.564347, 1.5195, 1.074418], [0.121343, 0.0, 4.620053], [6.090899, 1.5195, 4.50784]]}}], "superlattice": {"thicknesses_A": {"β-Al₀.₂₅In₀.₂₅Ga₁.₅O₃": 14.3, "β-Al₀.₅Ga₁.₅O₃": 13.9}, "atoms_held": [1, 4, 7, 10, 13, 16, 19, 21, 23, 25, 26, 28, 31, 34, 37, 39, 41, 44, 46, 48, 51, 53, 54, 56, 58, 60, 63, 66, 69, 72, 75, 78, 80, 82, 85, 88, 91, 93, 95, 98], "structure_before_relaxing_A": {"symbols": ["O", "O", "O", "O", "O", "O", "O", "O", "O", "O", "O", "O", "O", "O", "O", "O", "O", "O", "O", "O", "O", "O", "O", "O", "O", "O", "O", "O", "O", "O", "In", "In", "In", "Al", "Al", "Al", "Ga", "Ga", "Ga", "Ga", "Ga", "Ga", "Ga", "Ga", "Ga", "Ga", "Ga", "Ga", "Ga", "Ga", "O", "O", "O", "O", "O", "O", "O", "O", "O", "O", "O", "O", "O", "O", "O", "O", "O", "O", "O", "O", "O", "O", "O", "O", "O", "O", "O", "O", "O", "O", "Al", "Al", "Ga", "Ga", "Al", "Al", "Al", "Ga", "Ga", "Ga", "Ga", "Ga", "Ga", "Ga", "Ga", "Ga", "Ga", "Ga", "Ga", "Ga"], "cell": [[12.254, 0.0, 0.0], [0.0, 3.039, 0.0], [5.373652, 0.0, 28.216535]], "positions": [[1.863826, 0.0, 0.700384], [12.772853, 0.0, 6.42723], [11.42788, 0.0, 12.154076], [8.060545, 1.5195, 0.471579], [6.715572, 1.5195, 6.198425], [5.370599, 1.5195, 11.925271], [5.551472, 0.0, 1.361045], [4.206499, 0.0, 7.087891], [2.861526, 0.0, 12.814737], [11.958972, 1.5195, 1.504156], [10.613999, 1.5195, 7.231002], [9.269026, 1.5195, 12.957848], [9.684866, 0.0, 2.599188], [8.339893, 0.0, 8.326034], [6.99492, 0.0, 14.05288], [3.313929, 1.5195, 2.453299], [1.968956, 1.5195, 8.180145], [12.877983, 1.5195, 13.906991], [1.331437, 0.0, 3.173533], [12.240464, 0.0, 8.900379], [7.534432, 1.5195, 3.350351], [6.189459, 1.5195, 9.077197], [5.105568, 0.0, 4.176462], [3.760595, 0.0, 9.903308], [11.391391, 1.5195, 4.330888], [10.046418, 1.5195, 10.057734], [9.162024, 0.0, 5.180078], [7.817051, 0.0, 10.906924], [2.814063, 1.5195, 5.012792], [13.72309, 1.5195, 10.739638], [7.634461, 0.0, 1.816306], [6.289488, 0.0, 7.543152], [4.944515, 0.0, 13.269998], [1.510571, 1.5195, 1.824376], [12.419598, 1.5195, 7.551222], [11.074625, 1.5195, 13.278068], [3.195751, 0.0, 3.849309], [1.850778, 0.0, 9.576155], [9.488, 1.5195, 4.024526], [8.143027, 1.5195, 9.751372], [10.966371, 0.0, 1.237881], [9.621398, 0.0, 6.964727], [8.276425, 0.0, 12.691573], [4.564347, 1.5195, 1.074418], [3.219374, 1.5195, 6.801264], [14.128401, 1.5195, 12.52811], [12.375343, 0.0, 4.620053], [11.03037, 0.0, 10.346899], [6.090899, 1.5195, 4.50784], [4.745926, 1.5195, 10.234686], [10.055583, 0.0, 17.708512], [8.648417, 0.0, 23.26828], [3.849827, 1.5195, 17.733174], [14.696661, 1.5195, 23.292942], [13.958674, 0.0, 18.537241], [12.551508, 0.0, 24.097009], [7.79357, 1.5195, 18.542512], [6.386404, 1.5195, 24.10228], [5.380098, 0.0, 19.47836], [16.226932, 0.0, 25.038128], [11.605935, 1.5195, 19.557714], [10.198769, 1.5195, 25.117482], [10.995872, 0.0, 14.715638], [9.588706, 0.0, 20.275406], [8.18154, 0.0, 25.835174], [4.770034, 1.5195, 14.636283], [15.616868, 1.5195, 20.196051], [14.209702, 1.5195, 25.755819], [14.671296, 0.0, 15.656756], [13.26413, 0.0, 21.216524], [11.856964, 0.0, 26.776292], [8.582399, 1.5195, 15.651485], [7.175233, 1.5195, 21.211253], [5.768067, 1.5195, 26.771021], [6.320387, 0.0, 16.485485], [4.913221, 0.0, 22.045253], [15.760055, 0.0, 27.605021], [12.526143, 1.5195, 16.460824], [11.118977, 1.5195, 22.020592], [9.711811, 1.5195, 27.58036], [15.797903, 0.0, 18.835029], [14.390737, 0.0, 24.394797], [9.723832, 1.5195, 18.862127], [8.316666, 1.5195, 24.421895], [12.832066, 0.0, 15.358969], [11.4249, 0.0, 20.918737], [10.017734, 0.0, 26.478505], [6.652137, 1.5195, 15.331871], [5.244971, 1.5195, 20.891639], [16.091805, 1.5195, 26.451407], [6.791061, 0.0, 18.253321], [5.383895, 0.0, 23.813089], [12.953303, 1.5195, 18.247137], [11.546137, 1.5195, 23.806905], [9.584908, 0.0, 15.940676], [8.177742, 0.0, 21.500444], [6.770576, 0.0, 27.060212], [3.422667, 1.5195, 15.946861], [14.269501, 1.5195, 21.506629], [12.862335, 1.5195, 27.066397]]}, "structure_after_relaxing_A": {"symbols": ["O", "O", "O", "O", "O", "O", "O", "O", "O", "O", "O", "O", "O", "O", "O", "O", "O", "O", "O", "O", "O", "O", "O", "O", "O", "O", "O", "O", "O", "O", "In", "In", "In", "Al", "Al", "Al", "Ga", "Ga", "Ga", "Ga", "Ga", "Ga", "Ga", "Ga", "Ga", "Ga", "Ga", "Ga", "Ga", "Ga", "O", "O", "O", "O", "O", "O", "O", "O", "O", "O", "O", "O", "O", "O", "O", "O", "O", "O", "O", "O", "O", "O", "O", "O", "O", "O", "O", "O", "O", "O", "Al", "Al", "Ga", "Ga", "Al", "Al", "Al", "Ga", "Ga", "Ga", "Ga", "Ga", "Ga", "Ga", "Ga", "Ga", "Ga", "Ga", "Ga", "Ga"], "cell": [[12.254, 0.0, 0.0], [0.0, 3.039, 0.0], [5.373652, 0.0, 28.216535]], "positions": [[1.843786, -0.0, 0.708914], [12.772853, 0.0, 6.42723], [11.456839, -0.0, 12.156003], [8.100591, 1.5195, 0.458845], [6.715572, 1.5195, 6.198425], [5.35717, 1.5195, 11.913508], [5.561374, -0.0, 1.435064], [4.206499, 0.0, 7.087891], [2.825092, 0.0, 12.783733], [11.950728, 1.5195, 1.492027], [10.613999, 1.5195, 7.231002], [9.298464, 1.5195, 12.965763], [9.689258, -0.0, 2.603786], [8.339893, 0.0, 8.326034], [6.963084, -0.0, 13.979992], [3.308007, 1.5195, 2.456489], [1.968956, 1.5195, 8.180145], [12.891494, 1.5195, 13.95691], [1.32705, -0.0, 3.175304], [12.240464, 0.0, 8.900379], [7.537351, 1.5195, 3.34882], [6.189459, 1.5195, 9.077197], [5.098685, -0.0, 4.203214], [3.760595, 0.0, 9.903308], [11.390931, 1.5195, 4.332648], [10.046418, 1.5195, 10.057734], [9.162024, 0.0, 5.180078], [7.824374, -0.0, 10.902977], [2.814063, 1.5195, 5.012792], [13.705519, 1.5195, 10.734746], [7.649069, -0.0, 1.799482], [6.289488, 0.0, 7.543152], [4.888456, -0.0, 13.238912], [1.502039, 1.5195, 1.834776], [12.419598, 1.5195, 7.551222], [11.114924, 1.5195, 13.281859], [3.197425, -0.0, 3.85039], [1.850778, 0.0, 9.576155], [9.482842, 1.5195, 4.023046], [8.143027, 1.5195, 9.751372], [10.954424, -0.0, 1.232678], [9.621398, 0.0, 6.964727], [8.293752, -0.0, 12.673688], [4.590931, 1.5195, 1.103213], [3.219374, 1.5195, 6.801264], [14.091677, 1.5195, 12.52858], [12.375343, 0.0, 4.620053], [11.036426, -0.0, 10.343569], [6.090899, 1.5195, 4.50784], [4.741954, 1.5195, 10.222783], [10.086468, 0.0, 17.717748], [8.648417, 0.0, 23.26828], [3.828614, 1.5195, 17.735786], [14.696661, 1.5195, 23.292942], [13.958674, 0.0, 18.537241], [12.557521, -0.0, 24.111057], [7.79357, 1.5195, 18.542512], [6.380851, 1.5195, 24.084772], [5.380098, 0.0, 19.47836], [16.243632, -0.0, 25.059656], [11.605935, 1.5195, 19.557714], [10.18884, 1.5195, 25.100814], [10.968742, 0.0, 14.647507], [9.588706, 0.0, 20.275406], [8.158363, 0.0, 25.823502], [4.780317, 1.5195, 14.775038], [15.616868, 1.5195, 20.196051], [14.236267, 1.5195, 25.744645], [14.63296, 0.0, 15.59185], [13.26413, 0.0, 21.216524], [11.812364, -0.0, 26.771448], [8.64317, 1.5195, 15.688376], [7.175233, 1.5195, 21.211253], [5.814245, 1.5195, 26.79233], [6.367835, 0.0, 16.501765], [4.913221, 0.0, 22.045253], [15.852847, -0.0, 27.664327], [12.511369, 1.5195, 16.440165], [11.118977, 1.5195, 22.020592], [9.632096, 1.5195, 27.528446], [15.797903, 0.0, 18.835029], [14.416428, 0.0, 24.401222], [9.723832, 1.5195, 18.862127], [8.29234, 1.5195, 24.421306], [12.780734, 0.0, 15.314869], [11.4249, 0.0, 20.918737], [9.979522, -0.0, 26.441348], [6.737761, 1.5195, 15.372322], [5.244971, 1.5195, 20.891639], [16.129705, 1.5195, 26.503324], [6.798891, 0.0, 18.270503], [5.383895, 0.0, 23.813089], [12.94203, 1.5195, 18.239393], [11.546137, 1.5195, 23.806905], [9.631503, 0.0, 15.945725], [8.177742, 0.0, 21.500444], [6.801097, -0.0, 27.133538], [3.354175, 1.5195, 15.975842], [14.269501, 1.5195, 21.506629], [12.838997, 1.5195, 26.975201]]}}, "run_times": ["r²SCAN relaxation of a strained layer in the DFT code, 2 runs (20 atoms): 18 to 63 s each on 16 vCPUs (AMD EPYC, Intel Xeon).", "r²SCAN bands and permittivity of a strained layer in the DFT code, 2 runs (20 atoms): 69 to 110 s each on 16 vCPUs (AMD EPYC).", "r²SCAN, HSE06, dielectric-dependent hybrid and spin–orbit levels of a strained layer in the DFT code, 2 runs (20 atoms): 55 to 191 s each on 16 vCPUs (AMD EPYC).", "r²SCAN relaxation of the superlattice (100 atoms): 79 s on 16 vCPUs (AMD EPYC)."]}